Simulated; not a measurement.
{"formula": "Ir2AgSn4", "space_group": "R-3m", "property": "Mössbauer parameters", "of": {"nucleus": "193Ir"}, "method": {"name": "r²SCAN", "program": "dft", "known_error": "These runs use's own PAW data, which differ from the ground state's."}, "notes": ["Spin–orbit coupling is left out, which can move the gradients at and beside Ir and Sn. In our tests it moved some heavy elements' by next to nothing, and Bi's in Bi₂Se₃ by over half."], "values": {"sites": {"Ir": {"isomer_shift_mm_per_s": -0.02, "quadrupole_splitting_mm_per_s": -0.83, "Vzz_1e21_V_per_m2": -5.39, "asymmetry": 0, "Vzz_axis": "along c (along its bonds to Ag and Sn)"}}}, "structure": {"cell": {"a": 4.31, "c": 28.085}, "sites": [["Ir", "6c", 0, 0, 0.0992], ["Ag", "3a", 0, 0, 0], ["Sn", "6c", 0, 0, 0.1986], ["Sn", "6c", 0, 0, 0.3912]], "relaxed_in": "r²SCAN", "starting_structure": "a calculated one from the Alexandria database"}, "ground_state": {"method": "r²SCAN", "program": "dft", "energy_above_hull_meV_per_atom": 67, "magnetic_order": "none"}, "notes_on_the_results": {"notes": ["The parameters are for atoms at rest. Velocities are for the γ ray of 73 keV. The splitting has the sign of eQVzz, for the ground level's tabulated quadrupole moment Q of +751 mb (Stone, IAEA, INDC(NDS)-0833, 2021).", "By Löwdin's projections in the DFT code, Ir's d orbitals hold 8.27 electrons, and dxy + dx²−y² − (dxz + dyz)/2 − dz² is +0.03, with z along the axis of Vzz. These counts move charge from anions to cations, so they compare only between sites with like neighbours, and to about 0.03 electron. A positive imbalance makes Vzz more positive, but uneven p orbitals, which aren't counted, often outweigh it.", "The isomer shift is against Ir metal, from the density at the nucleus by a straight line that is fitted to the measured shifts of 7 sites. So few sites make the known error itself unsure, and five of them are complex ions, which we calculated in salts of our own choice."]}, "run_times": {"this_property": ["r²SCAN single point with electric field gradients (7 atoms, 3,200 k-points): 1.9 min on 4 vCPUs (Intel Xeon).", "r²SCAN single point with electric field gradients on a coarser k-mesh as a check (7 atoms, 1,350 k-points): 59 s on 4 vCPUs (Intel Xeon).", "r²SCAN single point (7 atoms, 722 k-points): 35 s on 4 vCPUs (Intel Xeon).", "Together these used 14 vCPU-minutes."]}}